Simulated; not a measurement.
{"formula": "CaMoO4", "space_group": "I4_1/a", "property": "point defect", "of": {"defect": "O vacancy"}, "method": {"name": "HSE06 supercell at one k-point, with the atoms relaxed from where r²SCAN left them after a search in PBEsol, and corrected for its size, with r²SCAN's changes of energy in a larger supercell of 144 atoms", "program": "VASP 6.6.1, with our DFT code for the band gap and the permittivities, and pydefect 0.10.1 for the correction", "known_error": "Seven anion vacancies' levels were 0.5 eV from measured ones on average; those tests had no larger supercell and no relaxation in the hybrid."}, "notes": ["Charges from +2 to 0 were calculated, in a supercell of 60 atoms whose images lie 10.0 Å apart. There, at one mean-value k-point, away from Γ, VASP relaxed five defect structures with PBEsol, and then, with r²SCAN, the best at each charge that the defect held. A relaxation stops, often at its first step in the second functional, once it is predicted to gain under 4 meV more in the first or 8 meV in the second, and that gain is counted. One that runs out of steps may have up to 50 meV left. The size correction (after Kumagai and Oba) uses a static permittivity of 9.5 to 11.6 by axis.", "In such a compound of Mo, HSE06's gap may be too wide as well as too narrow, and the levels' depths err with it.", "The remaining notes are on the crystal's structure and ground state.", "In a wide-gap oxide of Ti, V, Nb, Ta, Mo or W, the gap in r²SCAN is typically 0 to 15% below the measured edge of absorption, by our tests."], "caution": "Some of these results are doubtful; see the notes after them.", "values": {"host_band_gap_eV": 5.06, "stable_charges": [2, 1, 0], "further_charges_may_be_stable": true, "transition_levels": [{"charges": "+2/+1", "above_valence_band_eV": 2.46, "below_conduction_band_eV": 2.6}, {"charges": "+1/0", "above_valence_band_eV": 3.72, "below_conduction_band_eV": 1.34}], "capture_of_a_carrier": {"charge_before": 2, "captures": "electron", "zero_phonon_line_eV": 2.6, "relaxation_energy_eV": 1.34, "mean_phonon_energy_meV": 66, "huang_rhys_factor": 20.4, "classical_barrier_to_nonradiative_capture_eV": 0.29, "emission_peak_if_radiative_eV": 1.26, "emission_width_at_300_K_eV": 0.76}}, "structure": {"origin_choice": 2, "cell": {"a": 5.226, "c": 11.382}, "sites": [["Ca", "4a", 0, 0.25, 0.125], ["Mo", "4b", 0, 0.25, 0.625], ["O", "16f", 0.1505, 0.0075, 0.7098]], "relaxed_in": "r²SCAN", "starting_structure": "a measured one from the Crystallography Open Database"}, "ground_state": {"method": "r²SCAN", "program": "our DFT code", "energy_above_hull_meV_per_atom": 0, "magnetic_order": "none"}, "notes_on_the_results": {"notes": ["VASP then relaxed the perfect cell and three of the defect's structures in HSE06, on the same lattice. The perfect cell's atoms moved by up to 0.02 Å, which gained 0.24 eV, and the defect's structures were given the same moves beforehand. The valence-band top is the perfect cell's highest level, moved by r²SCAN's step from its k-point to the true top. The gap of 5.06 eV is HSE06's by our DFT code on r²SCAN's structure, plus the 0.18 eV by which relaxing widened it at the cell's k-point.", "With r²SCAN, VASP also relaxed the states that are stable or nearly so in a larger supercell, of 144 atoms whose images lie 12.5 Å apart, and corrected them likewise. That changed their energies by −0.06 eV at +2, −0.01 eV at +1 and +0.02 eV at 0. HSE06 wasn't run in that cell, and its energies at those charges are given the same changes.", "As the Fermi level rises through the gap, the defect's charge goes from +2 to +1, then 0. (+2/+1) lies 2.46 eV above the valence-band top and 2.60 eV below the conduction-band bottom. (+1/0) lies 3.72 eV above the valence-band top and 1.34 eV below the conduction-band bottom. No negative state was found to be stable in the gap.", "Counting from the valence-band top, the study from r²SCAN's energies, in HSE06's gap of 4.88 eV on r²SCAN's structure, has (+2/+1) at 2.37 eV; (+1/0) at 3.68 eV.", "At a charge of +2, its nearest Mo (at first 1.76 Å away) moves about 0.15 Å outwards. At a charge of +1, with one unpaired electron and 85% of the atoms' spin on one Mo, its nearest Mo (at first 1.76 Å away) moves about 0.1 Å outwards. At a charge of 0, its nearest Mo (at first 1.76 Å away) moves about 0.05 Å outwards.", "The defect's own relaxation in HSE06 gained 0.01 eV at +2, 0.01 eV at +1 and 0.02 eV at 0.", "At a charge of +2 the defect can capture an electron from the conduction-band bottom, which frees 2.60 eV. The atoms then move, by 4.1 amu^½ Å in mass-weighted distance, and give 1.34 eV to phonons, so the emission peaks at 1.26 eV. Of that relaxation, 0.35 eV is the correction for the cell's size, mostly for the ions' polarisation beyond it. The motion and its forces are only those within the cell. By the forces that set off that motion, the phonons' mean energy is 66 meV, and so the Huang–Rhys factor is 20. That makes the band 0.70 eV wide at half its height in the cold, and 0.76 eV at 300 K. The two states' parabolas cross 0.29 eV up, which is the classical barrier to capture without light. Any error in HSE06's gap passes into these energies. Stiff modes rule the phonons' mean energy, so the Huang–Rhys factor is a lower bound. In our one test, HSE06 put the emission of C in GaN 0.6 eV too low.", "No run was made at a negative charge, since the search stops where PBEsol shows no level of the defect's own for more electrons, so such a state isn't ruled out.", "The remaining notes are on the crystal's structure and ground state.", "Learned potentials relaxed some other structures of this formula and put them higher, and DFT didn't calculate them, so one may still be lower."]}, "run_times": {"this_property": ["Our DFT code, r²SCAN single point (12 atoms, 75 k-points): 8 s on 4 vCPUs (AMD EPYC).", "Our DFT code, HSE06 single point with band energies (12 atoms, 32 k-points, bands at 2 k-points): 21 s on 16 vCPUs (AMD EPYC).", "Our DFT code, r²SCAN single point with band energies (12 atoms, 128 k-points, bands at 4 k-points): 6 s on 4 vCPUs (AMD EPYC).", "Our DFT code, r²SCAN DFPT Γ-point phonons, permittivity and Born charges with their ground state (12 atoms, 75 k-points, further k-points of its own for the field's response): 16 s on 16 vCPUs (AMD EPYC).", "pydefect, finite-size charge corrections, 12 runs: 2 to 3 s each on 4 vCPUs, summing to 26 s.", "Its runs, timed or not, include those on the perfect crystal, and the semilocal search for the defect's structures."]}}